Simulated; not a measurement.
{"formula": "SrAl2TiO6", "space_group": "C2/c", "property": "electric field gradients and quadrupole couplings", "method": {"name": "r²SCAN", "program": "dft", "known_error": "In our tests on 74 crystals, 83 quadrupole couplings of various elements lay typically 10% from the measured ones, and within 25% four times in five, though small ones can be far off."}, "notes": ["The gradients are for atoms at rest. Vzz is the tensor's principal value of largest size. A coupling is the size of eQVzz/h, for the isotope's tabulated quadrupole moment Q (Stone, IAEA, INDC(NDS)-0833, 2021). A site's number counts its element's sites in the structure's order.", "The remaining notes are on the crystal's structure and ground state.", "In a wide-gap oxide of Ti, V, Nb, Ta, Mo or W, the gap in r²SCAN is typically 0 to 15% below the measured edge of absorption, by our tests."], "caution": "Some of these results are doubtful; see the notes after them.", "structure": {"cell": {"a": 8.649, "b": 11.055, "c": 6.124, "beta": 115.66}, "sites": [["Sr", "4e", 0, 0.1077, 0.25], ["Al", "8f", 0.1263, 0.4278, 0.1646], ["Ti", "4e", 0, 0.7998, 0.25], ["O", "8f", 0.0904, 0.275, 0.0427], ["O", "8f", 0.1203, 0.4545, 0.4559], ["O", "8f", 0.1374, 0.089, 0.7014]], "relaxed_in": "r²SCAN", "starting_structure": "a calculated one from the Alexandria database"}, "values": {"sites": {"Sr": {"Vzz_1e21_V_per_m2": 8.72, "asymmetry": 0.37, "isotope": "87Sr", "quadrupole_coupling_size_MHz": 64.3, "highest_NQR_line_MHz": 10.6}, "Al": {"Vzz_1e21_V_per_m2": 0.61, "asymmetry": 0.92, "Vzz_axis": "at 57° to its shortest bond (to O)", "isotope": "27Al", "quadrupole_coupling_size_MHz": 2.15, "highest_NQR_line_MHz": 0.577}, "Ti": {"Vzz_1e21_V_per_m2": -7.49, "asymmetry": 0.67, "isotope": "49Ti", "quadrupole_coupling_size_MHz": 44.7, "highest_NQR_line_MHz": 9.13}, "O1": {"Vzz_1e21_V_per_m2": -2.41, "asymmetry": 0.71, "isotope": "17O", "quadrupole_coupling_size_MHz": 1.49, "highest_NQR_line_MHz": 0.414}, "O2": {"Vzz_1e21_V_per_m2": 3.56, "asymmetry": 0.42, "isotope": "17O", "quadrupole_coupling_size_MHz": 2.2, "highest_NQR_line_MHz": 0.64}, "O3": {"Vzz_1e21_V_per_m2": 2.16, "asymmetry": 0.6, "isotope": "17O", "quadrupole_coupling_size_MHz": 1.34, "highest_NQR_line_MHz": 0.377}}}, "ground_state": {"method": "r²SCAN", "program": "dft", "energy_above_hull_meV_per_atom": 105, "magnetic_order": "none"}, "notes_on_the_results": {"notes": ["By Löwdin's projections, Al's p orbital along the axis of Vzz holds 0.41 electrons, and the two across it 0.41 each on average. These counts move charge from anions to cations, so they compare only between sites with like neighbours, and to about 0.03 electron. In our tests an imbalance of under 0.2 electron followed the gradient poorly.", "Where the asymmetry is near 1, Vzz's sign and axis say little."]}, "run_times": {"this_property": ["r²SCAN single point with electric field gradients (20 atoms, 150 k-points): 9 s on 16 vCPUs (AMD EPYC).", "r²SCAN single point (20 atoms, 150 k-points): 14 s on 16 vCPUs (AMD EPYC).", "Together these used 6.1 vCPU-minutes."]}}